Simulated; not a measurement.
{"formula": "Rb2MnVF6", "space_group": "Fm-3m", "property": "relaxed structure and formation energy", "method": {"name": "r²SCAN+U (U = 1.7 eV on Mn and 1 eV on V)", "program": "dft", "known_error": "On oxides and halides with a U in our tests, it missed measured formation enthalpies by 0.03 eV per atom and volumes by 1% on average. Its competing phases and elements may have used any of our builds. Put on one zero, their energies agreed within 0.13 meV per atom in nine of ten, but about one magnetic run in fifty ended in another state."}, "notes": ["A learned potential took the relaxation's first steps, and DFT finished it. No distortion of lower symmetry was looked for, except any that an order of spins or orbitals brings, so the crystal may be unstable against one.", "The hull is built from a list of measured and predicted phases of these elements, in the same method. Most of those were relaxed by a learned potential and then loosely by DFT, which in a few left the potential's cell as it was.", "The energies of the metals with a U, and of O₂, F₂ and Cl₂, each have a shift that is fitted to measured formation enthalpies.", "In our tests on fluorides of Cr and Co, the method favoured the metal's higher valence by about 0.2 eV per metal atom, which bears on the energy above the hull.", "The formation energy is relative to bcc Rb, Mn's fitted energy, V's fitted energy and F₂'s fitted energy.", "Our list of phases has no other structure of this formula, so none was compared.", "In our tests on five chlorides and bromides, the gap in r²SCAN with a U was up to 1.5 eV too narrow. We have tested no fluoride, whose gap may be several eV too narrow.", "r²SCAN+U can choose the wrong magnetic order, or give one to a crystal that really has none."], "structure": {"cell": {"a": 8.425}, "sites": [["Rb", "8c", 0.25, 0.25, 0.25], ["Mn", "4a", 0, 0, 0], ["V", "4b", 0.5, 0.5, 0.5], ["F", "24e", 0.2513, 0, 0]], "relaxed_in": "r²SCAN+U (U = 1.7 eV on Mn and 1 eV on V)", "before_relaxation": {"source": "a calculated one from the Alexandria database", "space_group": "Fm-3m", "cell": {"a": 8.571}, "sites": [["Rb", "8c", 0.25, 0.25, 0.25], ["Mn", "4a", 0, 0, 0], ["V", "4b", 0.5, 0.5, 0.5], ["F", "24e", 0.2511, 0, 0]]}}, "values": {"formation_energy_eV_per_atom": -3.056, "energy_above_hull_meV_per_atom": 2, "band_gap_eV": 2.7, "gap_is_direct": false, "least_direct_gap_eV": 3.04, "density_g_per_cm3": 4.34, "volume_Å3_per_atom": 14.95, "magnetic_order": "ferrimagnetic", "kind_of_order_is_decided_in_this_method": true, "net_moment_μB_per_formula_unit": 2.0, "dimensions_of_bonding": 3, "is_polar": false, "nearest_neighbours_Å": {"V–F": 2.1, "Mn–F": 2.12, "Rb–F": 2.98}, "neighbours": {"Rb": "12 F at 2.98 Å [RbF₁₂ cuboctahedron]", "Mn": "6 F at 2.12 Å [MnF₆ octahedron]", "V": "6 F at 2.10 Å [VF₆ octahedron]", "F": "1 V at 2.10 Å, 1 Mn at 2.12 Å (V–F–Mn 180°) and 4 Rb at 2.98 Å"}, "shortest_distances_of_other_pairs_Å": {"Rb–Mn": 3.65, "Rb–V": 3.65}, "lowest_mixture_of_other_formulas": [{"formula": "RbMnF3", "space_group": "Pm-3m", "share_of_atoms": 0.5, "formation_energy_eV_per_atom": -3.043, "structure_is_from": "the Materials Project"}, {"formula": "RbVF3", "space_group": "Pm-3m", "share_of_atoms": 0.5, "formation_energy_eV_per_atom": -3.074, "structure_is_from": "the Materials Project"}], "energy_above_that_mixture_meV_per_atom": 2}, "notes_on_the_results": {"notes": ["Through its 6 F, Mn shares corners with 6 V. Through its 6 F, V shares corners with 6 Mn. That count leaves out Rb.", "The relaxed crystal is itself among the listed phases, one from Alexandria.", "Occupations of the d shells' natural orbitals, out of 1 for each spin, with U = 1.7 eV on Mn and 1 eV on V: Mn, majority 1.00 × 3, 0.99 × 2 and minority 0.07 × 2, 0.03 × 3; V, majority 0.99 × 3, 0.10 × 2 and minority 0.10 × 2, 0.04 × 3.", "The band gap runs from the top of the valence bands at X in the minority spin to the bottom of the conduction bands at Γ in the other. The least direct gap within one spin lies at Γ."]}, "run_times": {"relaxation_and_ground_state": ["The learned potential PET-OMat, first guess at the structure, which DFT may not use (10 atoms): 8 s on 4 vCPUs (AMD EPYC).", "r²SCAN+U single point, 10 runs (spin-polarised): from 8 s (20 atoms, 32 k-points, light settings) to 32 s (40 atoms, 16 k-points, light settings) on 4 vCPUs, summing to 2.8 min.", "r²SCAN+U single point (20 atoms, 216 k-points, spin-polarised): 21 s on 16 vCPUs (Intel Xeon).", "r²SCAN+U relaxation (10 atoms, 4×4×4 k-mesh, spin-polarised, 5 steps): 15 s on 4 vCPUs (Intel Xeon).", "r²SCAN+U single point with band energies, 2 runs (10 atoms, 432 k-points, spin-polarised): 7 s (bands at 33 k-points) and 16 s (bands at 12 k-points) on 4 vCPUs.", "Together these used 20 vCPU-minutes."]}}